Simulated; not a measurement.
{"defect": "a vacancy of O", "place": "7.9 Å from the electrode's outer plane at interface 2, in the amorphous HfO₂", "stack": "amorphous HfO₂ between Pt(111) electrodes", "series": ["A vacancy of O, in a stack of amorphous HfO₂ between Pt(111) electrodes, by its depth"], "model": "The clean cell has 213 atoms and an area of 101 Å², with sides of 10.0 and 10.0 Å. It repeats the electrode and the oxide with no vacuum, so it's a shorted capacitor with two interfaces, whose outer planes of metal are 19.1 Å apart. The electrode is 5 atomic planes of fcc Pt(111). It has r²SCAN's lattice. The oxide has its exact formula, with no further oxygen for the electrode. So thin a glass lies partly in layers along the electrodes. The learned potential PET-MAD melted the oxide and cooled it over 19 ps to its bulk's density, with springs that kept the electrode whole and the layers from mixing. r²SCAN took the lowest of 3 such stacks, tried 28 local disturbances on it (none of the last round lowered it by over 0.06 eV), and relaxed its atoms and period. It is one model, and a real interface has many structures. A barrier comes from a straight line through the oxide's inner potentials, extended towards the metal, though in a glass they can bend. ", "method": "Plane-wave PAW DFT, with waves that fade out about a cutoff of 510 eV and end at 561, a shifted 2×2×1 k-mesh and 0.2 eV of Gaussian smearing, extrapolated to none. The meta-GGA r²SCAN and the screened hybrid HSE06 each relaxed all the atoms, and the meta-GGA LAK is a single point on r²SCAN's structures. Each functional's last run had a search for lower electronic states, and a free spin unless a note says otherwise. A hybrid gives the oxide the widest gap of these, and is the least suited to the metal. The learned potential PET-MAD relaxed 9 starts at this site. r²SCAN relaxed 3 of the resulting forms and the unrelaxed site, and then the lowest with its ions moved as for a higher and a lower charge. HSE06 began from r²SCAN's lowest, from any near rival of another charge, from the unrelaxed site, and with those moves if a level lay near the Fermi level. Before r²SCAN's lowest form was chosen, another learned potential relaxed 64 distortions of the best so far, which gave no new form to try. The lattice is the clean stack's. Every formation energy includes r²SCAN's step to a 4×4×1 mesh, which is −0.04 eV. The oxide's band edges are its bulk's in the same functional, lined up by the potential at its inner atoms. A glass's lie in the tails of its bands. The cell is neutral, so any charge on the defect comes from the electrodes, whose Fermi level sets it. Every value is for this cell's 9.9 × 10¹³ defects per cm², with no correction to a lone defect. Inside the oxide that density favours smaller charges, lowers a positive defect's levels and raises a negative one's. No value has vibrations or temperature.", "known_errors": "Against 10 measured barriers for electrons, in stacks with stoichiometric interfaces, HSE06 was 1.34 eV off on average (42% of their size), mostly too low. That failed our check, as it did no better between like cases than predicting no change. Against 8 measured barriers for electrons, in stacks with oxidised interfaces, HSE06 was 0.80 eV off on average (25% of their size), mostly too low. That failed our check, as it did no better between like cases than predicting no change. A defect's shift of the barrier had the measured sign in 9 of 9 cases in HSE06, as a median over sites, though 7 of those medians were under 0.1 eV. No formation energy or size of a shift was checked. Where this model's barriers differ from a real gate's, a defect inside the oxide can take another charge there, and its energy differs by about its charge times that. In r²SCAN, doubling the cell's area (at one k-point) lowered the formation energies of charged defects inside the oxide by 0.07 to 0.21 eV in HfO₂ (four cases, averaging 3.5% of their mean size) and by 0.4 to 0.5 eV in SiO₂ (three, 23%). It moved two in amorphous Al₂O₃ by −0.1 and +0.7 eV, the second of which had rebuilt the small cell's glass, and two at an interface by up to 0.06 eV. A harder search, from other random starts, agreed within 0.02 eV in 22 of 23 sampled cases, and lowered one O vacancy in a glass by 1.4 eV (23%). Both used only PET-MAD. Further starts from another learned potential lowered 5 of 50 cases by over 0.1 eV, by a median of 0.4 eV (19%) and up to 4.8, and the method says whether this case had those. No search annealed, so a lower form can still be missed, above all in a glass.", "notes": ["In HSE06 and r²SCAN the bonding also changed over 5 Å from the defect (Hf151–O157, Pt9–O162 and O171–Hf175), which is particular to this model, and the bands' shifts include that dipole. Atoms there moved by up to 1.1 Å, so in another cell the energy could differ by half an eV or more.", "By a continuum model that is good to about a factor of two, with a charge of +2 its periodic copies raise the formation energy by roughly 0.2 eV, against a lone defect's between the same electrodes.", "With a free spin HSE06 makes a false magnet of this electrode (0.46 μB on its average atom), so its values here have no spin.", "With a free spin LAK makes a false magnet of this electrode (0.43 μB on its average atom), so its values here have no spin."], "conventions": "A formation energy exchanges atoms with O₂ molecules. Edges and peaks count from the Fermi level, and the near atoms' places from the defect, with z rising through the oxide from interface 1 to 2. The barrier runs from the Fermi level to the oxide's conduction edge, and HSE06's is for its own relaxed stack. The bands' shift fades towards a far electrode because the two are shorted. A peak is one in the density of Kohn–Sham states on the oxide's atoms near the defect, between −5 and +2.8 eV, and isn't a charge transition level. An orbital of both spins that lay wholly on those atoms would count as two states. The defect's charge state counts from the clean site, and is inferred from the count of electrons, the spin and the electrode's gain of Bader electrons, where those agree. Other charge states are given if they were found within 0.7 eV in r²SCAN, or 0.35 in HSE06. The electrode's gain is a tenth to four fifths of the charge, since the oxide's polarisation offsets part of it, and its outer layer can take part. The energy of moving this site's O atom elsewhere is the vacancy's formation energy plus that of the O in its new place, in a separate cell with r²SCAN's structure, so the two don't interact. A negative scavenging energy means that the electrode's interior would take it. An O that is added at the interface often takes another's site and pushes that one along it or into the oxide, so its energy depends on this model's structure.", "the_site_in_the_clean_stack_in_r²SCAN": [{"atom": "O136", "bonds_angstrom": ["Hf 2.04", "Hf 2.04", "Hf 2.06"], "bader_charge": -1.33}], "formation_energy_eV": {"HSE06": 3.4, "LAK": 3.57, "r²SCAN": 3.71}, "inferred_charge_state": {"HSE06": "+2", "LAK": "+2", "r²SCAN": "+2"}, "scavenging_energies_eV": {"between the electrode's inner atoms": {"HSE06": 4.36, "LAK": 4.53, "r²SCAN": 4.73}}, "moving_its_O_to_the_nearer_interface_eV": {"HSE06": 2.21, "LAK": 2.11, "r²SCAN": 2.16}, "electron_barrier_of_the_clean_interface_eV": {"HSE06": 3.3, "LAK": 2.94, "r²SCAN": 2.88}, "agreement_of_the_functionals": {"formation_energy": "the same sign in all, with a spread of 0.31 eV, or 9% of its mean size"}, "relaxed_structure": {"HSE06": {"bonds_angstrom": {"Hf131": {"O173": 2.01, "O188": 2.04, "O177": 2.06, "O170": 2.07, "O187": 2.08, "O118": 2.19}, "Hf164": {"O112": 1.97, "O153": 2.0, "O173": 2.0, "O93": 2.05, "O83": 2.17, "O172": 2.48}, "Hf197": {"O181": 2.01, "O208": 2.08, "O194": 2.1, "O172": 2.15, "O191": 2.21, "O82": 2.43, "O118": 2.54}}, "distances_across_the_vacancy_angstrom": {"Hf131–Hf164": {"now": 3.43, "clean": 3.11}, "Hf131–Hf197": {"now": 3.94, "clean": 3.49}, "Hf164–Hf197": {"now": 4.13, "clean": 3.86}}, "new_bonds_between_host_atoms_angstrom": {"O82–Hf197": 2.43, "Hf137–O138": 2.55, "Hf151–O157": 2.3, "Hf160–O165": 2.71, "O162–Hf198": 2.34, "Hf164–O172": 2.48}, "broken_bonds_angstrom": {"Pt9–O162": 3.2, "Hf141–O157": 3.77, "Hf151–O172": 3.6, "Hf152–O173": 3.13, "O171–Hf175": 3.08}, "largest_move_of_a_host_atom_angstrom": {"within 5 Å": 0.81, "beyond": 1.01}, "near_atoms_angstrom": {"O172": [-1.98, -0.34, -0.01], "O173": [0.57, 0.87, -1.81], "Hf164": [-0.43, -0.86, -1.88], "Hf131": [1.8, 1.18, -0.25], "O118": [0.15, 2.14, 0.84], "Hf197": [-1.42, 0.46, 1.9], "O177": [2.44, -0.32, 1.01], "O208": [0.42, 0.01, 2.77], "O83": [1.43, -1.91, -1.5], "O153": [-0.96, -2.54, -0.95], "O189": [0.1, -2.54, 1.39], "O93": [-1.87, 0.44, -2.54], "O191": [-2.45, 2.06, 0.78], "O187": [3.22, 0.08, -1.28], "Hf198": [1.64, -1.78, 2.51], "Hf183": [0.8, -3.5, -0.29], "Hf160": [-2.94, -2.17, -0.61], "O188": [2.75, 2.25, 1.21], "O181": [-2.11, -1.02, 3.09], "O112": [-0.12, -1.59, -3.68], "O170": [2.77, 2.55, -1.45], "O194": [-1.91, 1.63, 3.58], "O82": [-3.81, 0.56, 2.37]}}, "r²SCAN": {"bonds_angstrom": {"Hf131": {"O173": 2.01, "O188": 2.04, "O177": 2.06, "O170": 2.07, "O187": 2.08, "O118": 2.21}, "Hf164": {"O112": 1.97, "O153": 2.0, "O173": 2.0, "O93": 2.05, "O83": 2.17, "O172": 2.46}, "Hf197": {"O181": 2.02, "O208": 2.09, "O194": 2.09, "O172": 2.16, "O191": 2.22, "O118": 2.46, "O82": 2.5}}, "distances_across_the_vacancy_angstrom": {"Hf131–Hf164": {"now": 3.42, "clean": 3.11}, "Hf131–Hf197": {"now": 3.9, "clean": 3.48}, "Hf164–Hf197": {"now": 4.1, "clean": 3.86}}, "new_bonds_between_host_atoms_angstrom": {"O82–Hf197": 2.5, "Hf151–O157": 2.33, "Hf160–O165": 2.69, "O162–Hf198": 2.37, "Hf164–O172": 2.46}, "broken_bonds_angstrom": {"Pt9–O162": 3.19, "Hf141–O157": 3.75, "Hf151–O172": 3.6, "Hf152–O173": 3.14, "O171–Hf175": 3.09}, "largest_move_of_a_host_atom_angstrom": {"within 5 Å": 0.83, "beyond": 1.05}}}, "electrons": {"HSE06": {"oxide_edges_nearest_the_defect_in_the_clean_stack_eV": {"valence": -2.33, "conduction": 3.22}, "those_edges_as_the_layer_of_defects_shifts_them_eV": {"valence": -2.61, "conduction": 2.95}, "peaks_that_it_adds_in_that_gap": [{"eV": 2.52, "state": "empty", "states_on_the_near_atoms": 1.6, "mostly_on": ["Hf131", "Hf164", "Hf197"]}], "bader_electrons_gained_by_the_electrode": 0.92, "bader_charges": {"Hf131": 2.72, "Hf164": 2.68, "Hf197": 2.74}, "their_changes_from_the_clean_stack": {"Hf131": -0.02, "Hf164": -0.04, "Hf197": -0.05}, "shift_of_the_oxide's_bands_eV_by_distance_from_that_interface": {"4 Å": -0.23, "7 Å": -0.3, "10 Å": -0.28, "13 Å": -0.19, "16 Å": -0.13}}, "LAK": {"oxide_edges_nearest_the_defect_in_the_clean_stack_eV": {"valence": -1.71, "conduction": 2.87}, "those_edges_as_the_layer_of_defects_shifts_them_eV": {"valence": -1.98, "conduction": 2.6}, "peaks_that_it_adds_in_that_gap": [{"eV": 2.11, "state": "empty", "states_on_the_near_atoms": 1.6, "mostly_on": ["Hf131", "Hf164", "Hf197"]}], "bader_electrons_gained_by_the_electrode": 0.92, "bader_charges": {"Hf131": 2.72, "Hf164": 2.68, "Hf197": 2.74}, "their_changes_from_the_clean_stack": {"Hf131": -0.02, "Hf164": -0.05, "Hf197": -0.05}, "shift_of_the_oxide's_bands_eV_by_distance_from_that_interface": {"4 Å": -0.24, "7 Å": -0.29, "10 Å": -0.29, "13 Å": -0.18, "15 Å": -0.12}}, "r²SCAN": {"oxide_edges_nearest_the_defect_in_the_clean_stack_eV": {"valence": -1.63, "conduction": 2.81}, "those_edges_as_the_layer_of_defects_shifts_them_eV": {"valence": -1.89, "conduction": 2.55}, "peaks_that_it_adds_in_that_gap": [{"eV": 2.1, "state": "empty", "states_on_the_near_atoms": 1.6, "mostly_on": ["Hf131", "Hf164", "Hf197"]}], "bader_electrons_gained_by_the_electrode": 0.87, "bader_charges": {"Hf131": 2.67, "Hf164": 2.63, "Hf197": 2.69}, "their_changes_from_the_clean_stack": {"Hf131": -0.02, "Hf164": -0.05, "Hf197": -0.05}, "spin_on_the_near_atoms_muB": 0.0, "shift_of_the_oxide's_bands_eV_by_distance_from_that_interface": {"4 Å": -0.22, "7 Å": -0.27, "10 Å": -0.28, "13 Å": -0.17, "15 Å": -0.12}}}, "run_times": ["search of the defect's forms with the learned potential PET-MAD, 3 runs (212 to 214 atoms): 239 to 365 s each on 16 vCPUs (AMD EPYC).", "relaxation with r²SCAN, 15 runs (213 to 214 atoms): 173 to 722 s each on 16 vCPUs (AMD EPYC, Intel Xeon).", "single point with r²SCAN, 7 runs (212 to 214 atoms): 204 to 1,764 s each on 32 vCPUs (AMD EPYC, AMD EPYC 9755, Intel Xeon).", "relaxation with r²SCAN, 6 runs (212 atoms): 1,153 to 1,783 s each on 32 vCPUs (AMD EPYC 9755, Intel Xeon).", "relaxations with a learned potential, and not DFT, 3 runs (212 to 214 atoms): 4 to 24 s each on one shared H100.", "single point with r²SCAN (212 atoms): 17 s on one H100.", "relaxation with r²SCAN (213 atoms): 23 s on one H100.", "single point with HSE06, 5 runs (213 to 214 atoms): 67 to 437 s each on one H200.", "relaxation with HSE06 (213 atoms): 41 s on one H200.", "relaxation with HSE06, 3 runs (212 to 213 atoms): 36 to 64 s each on one H100.", "single point with HSE06 (212 atoms): 74 s on one H100.", "single point with LAK (213 atoms): 2,250 s on 32 vCPUs (AMD EPYC).", "single point with LAK, 3 runs (213 to 214 atoms): 435 to 1,148 s each on 16 vCPUs (AMD EPYC, Intel Xeon).", "single point with LAK (212 atoms): 22 s on one H100.", "survey of an interstitial's places with the learned potential PET-MAD, 2 runs (214 atoms): 196 to 223 s each on 16 vCPUs (AMD EPYC, Intel Xeon).", "single point with PBEsol, 3 runs (213 to 214 atoms): 351 to 649 s each on 32 vCPUs (AMD EPYC)."]}